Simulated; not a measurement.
{"formula": "Sb2Te3", "space_group": "C2/m", "property": "electric field gradients and quadrupole couplings", "method": {"name": "r²SCAN+rVV10", "program": "dft", "known_error": "In our tests on 74 crystals, 83 quadrupole couplings of various elements lay typically 10% from the measured ones, and within 25% four times in five, though small ones can be far off."}, "notes": ["The gradients are for atoms at rest. Vzz is the tensor's principal value of largest size. A coupling is the size of eQVzz/h, for the isotope's tabulated quadrupole moment Q (Stone, IAEA, INDC(NDS)-0833, 2021). A site's number counts its element's sites in the structure's order.", "Spin–orbit coupling is left out, which can move the gradients at and beside Sb and Te. In our tests it moved some heavy elements' by next to nothing, and Bi's in Bi₂Se₃ by over half.", "The remaining notes are on the crystal's structure and ground state.", "The ground state's two gaps alone don't show whether spin–orbit coupling has inverted the bands.", "Without spin–orbit coupling, a narrow gap in r²SCAN+rVV10 of a compound of Sb, Te, Hg or Tl can be too wide as well as too narrow.", "With spin–orbit coupling a gap in r²SCAN+rVV10 is usually too narrow, unless the bands are inverted, so it needn't be nearer the real one than the gap without."], "structure": {"cell": {"a": 15.461, "b": 4.247, "c": 10.174, "beta": 95.43}, "sites": [["Sb", "4i", 0.0184, 0, 0.2856], ["Sb", "4i", 0.2352, 0, 0.6836], ["Te", "4i", 0.1697, 0, 0.1455], ["Te", "4i", 0.3638, 0, 0.5035], ["Te", "4i", 0.427, 0, 0.138]], "relaxed_in": "r²SCAN+rVV10", "starting_structure": "a calculated one from the Materials Project"}, "values": {"sites": {"Sb1": {"Vzz_1e21_V_per_m2": -10.5, "asymmetry": 0.3, "Vzz_axis": "along c", "isotope": "121Sb", "quadrupole_coupling_size_MHz": 138, "highest_NQR_line_MHz": 40.7}, "Sb2": {"Vzz_1e21_V_per_m2": -12.9, "asymmetry": 0.18, "Vzz_axis": "towards a neighbouring Te", "isotope": "121Sb", "quadrupole_coupling_size_MHz": 169, "highest_NQR_line_MHz": 50.4}, "Te1": {"Vzz_1e21_V_per_m2": 21.5, "asymmetry": 0.05}, "Te2": {"Vzz_1e21_V_per_m2": 27.7, "asymmetry": 0.51}, "Te3": {"Vzz_1e21_V_per_m2": -44.5, "asymmetry": 0.29}}}, "ground_state": {"method": "r²SCAN+rVV10", "program": "dft", "energy_above_hull_meV_per_atom": 41, "magnetic_order": "none"}, "notes_on_the_results": {"notes": ["By Löwdin's projections, Sb1's p orbital along the axis of Vzz holds 1.03 electrons, and the two across it 0.90 each on average; Sb2's p orbital along the axis of Vzz holds 0.98 electrons, and the two across it 0.90 each on average. These counts move charge from anions to cations, so they compare only between sites with like neighbours, and to about 0.03 electron. So small an imbalance says little about the gradient.", "The remaining notes are on the crystal's structure and ground state.", "The crystal lies 41 meV per atom above another structure of this formula, a measured one (COD 9007590) in space group R-3m, whose strongest bonds, judged by their lengths, form layers."]}, "run_times": {"this_property": ["r²SCAN+rVV10 single point with electric field gradients (10 atoms, 120 k-points): 10 s on 16 vCPUs (Intel Xeon).", "r²SCAN+rVV10 single point (10 atoms, 120 k-points): 13 s on 16 vCPUs (Intel Xeon).", "Together these used 6.1 vCPU-minutes."]}}